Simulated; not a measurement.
{"formula": "Ta2P", "space_group": "Pnnm", "property": "surface energy and work function", "of": {"face": "(1 0 0)", "termination": "P, with Ta at 0.69 Å beneath it as cut"}, "method": {"name": "r²SCAN on a slab", "program": "dft", "known_error": "In our r²SCAN tests, work functions were 0.2 eV too low on average and up to 0.7 (37 faces of 16 crystals), and five elements' mean surface energies within 21% of measurement; compounds' are untested."}, "notes": ["The surface stress is rough: in our test on one face of a metal, it went from 0.8 to 1.9 N/m with the mesh and the thickness.", "The cut isn't flat, but goes round some atoms.", "The cut breaks 24.4 Ta–P (2.48 to 3.01 Å) and 24.4 Ta–Ta (3.10 to 3.36 Å) bonds per nm², for the two new faces together.", "The slab is bare and stoichiometric. A learned potential (PET-OMat) chose its cut and starting positions, from which r²SCAN relaxed it. A reconstruction may have been missed, and no other thickness was tried.", "The values leave out spin–orbit coupling."], "values": {"surface_energy_J_per_m2": 2.18, "work_function_eV": 4.41, "tensile_surface_stress_averaged_over_directions_N_per_m": 2.3, "outer_atoms_move_out_from_slab_middle_A": {"P": -0.03}}, "structure": {"cell": {"a": 11.572, "b": 14.433, "c": 3.406}, "sites": [["Ta", "4g", 0.0294, 0.1098, 0], ["Ta", "4g", 0.088, 0.5798, 0], ["Ta", "4g", 0.3049, 0.7055, 0], ["Ta", "4g", 0.3487, 0.4774, 0], ["Ta", "4g", 0.3788, 0.9228, 0], ["Ta", "4g", 0.4201, 0.2451, 0], ["P", "4g", 0.076, 0.2951, 0], ["P", "4g", 0.1851, 0.8486, 0], ["P", "4g", 0.2548, 0.084, 0]], "relaxed_in": "r²SCAN", "starting_structure": "a calculated one from the Materials Project", "slab": {"atoms": 36, "thickness_A": 11.6, "surface_cell": {"a": 3.41, "b": 14.43, "gamma": 90.0}}}, "ground_state": {"method": "r²SCAN", "program": "dft", "energy_above_hull_meV_per_atom": 0, "magnetic_order": "none"}, "run_times": {"this_property": ["The learned potential PET-OMat, first guess at the structure, which DFT may not use (36 atoms): 8 s on 4 vCPUs (AMD EPYC).", "The learned potential PET-OMat, screening and relaxations of candidate slabs, 4 runs: from 49 s (at most 112 atoms, 1 face) to 4.4 min (at most 112 atoms, 8 faces) on 16 vCPUs (AMD EPYC), summing to 10 min.", "r²SCAN relaxation in a fixed cell, 4 runs (cell with vacuum): from 71 s (36 atoms, 33 k-points, 6 steps) to 4.3 min (72 atoms, 22 k-points, 7 steps) on 16 vCPUs (Intel Xeon), summing to 10 min.", "r²SCAN single point, 7 runs: from 41 s (36 atoms, 80 k-points, cell with vacuum) to 2.7 min (72 atoms, 48 k-points, cell with vacuum) on 16 vCPUs (Intel Xeon), summing to 11 min.", "Together these used 8.2 vCPU-hours.", "These runs were for 4 cuts of its faces together."]}}